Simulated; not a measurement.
{"formula": "Ti2Fe3Si", "space_group": "P6_3/mmc", "property": "relaxed structure and formation energy", "method": {"name": "r²SCAN", "program": "dft", "known_error": "On magnetic metals in our tests, it missed measured formation enthalpies by 0.08 eV per atom and volumes by 2% on average. Its competing phases and elements may have used any of our builds. Put on one zero, their energies agreed within 0.13 meV per atom in nine of ten, but about one magnetic run in fifty ended in another state."}, "notes": ["A learned potential took the relaxation's first steps, and DFT finished it. No distortion of lower symmetry was looked for, except any that an order of spins or orbitals brings, so the crystal may be unstable against one.", "The hull is built from a list of measured and predicted phases of these elements, in the same method. Most of those were relaxed by a learned potential and then loosely by DFT, which in a few left the potential's cell as it was.", "In our tests the cohesive energies of 22 transition metals missed by 0.4 eV per atom on average, and a compound carries its elements' errors in proportion.", "The states at the Fermi level are averaged over about 0.1 eV.", "The formation energy is relative to ω-Ti (lower in r²SCAN than its usual form), ferromagnetic bcc Fe and diamond Si.", "Our list of phases has no other structure of this formula, so none was compared.", "r²SCAN puts the magnetic metals Cr, Fe and Co too low in energy beside many of their compounds, so one that has been made can seem unstable, most of all where that element is among its competing phases. In our tests, the formation energies of CoSb, Co₂P, Zr₂Co, HfCo₂, FeGe, FeSi and Cr₃Si lay about 0.1 to 0.2 eV per atom above measured ones, but those of Pt's alloys with Cr or Fe (CrPt₃, FePt, FePt₃ and Fe₃Pt) lay about as far below.", "r²SCAN can give a metal moments that are too large, or that the real one lacks, and can choose the wrong order."], "structure": {"cell": {"a": 4.785, "c": 7.809}, "sites": [["Ti", "4f", "1/3", "2/3", 0.0626], ["Fe", "6h", 0.8298, 0.6596, 0.25], ["Si", "2a", 0, 0, 0]], "relaxed_in": "r²SCAN", "before_relaxation": {"source": "a calculated one from the Alexandria database", "space_group": "P6_3/mmc", "cell": {"a": 4.794, "c": 7.699}, "sites": [["Ti", "4f", "1/3", "2/3", 0.0635], ["Fe", "6h", 0.8287, 0.6574, 0.25], ["Si", "2a", 0, 0, 0]]}}, "values": {"formation_energy_eV_per_atom": -0.486, "energy_above_hull_meV_per_atom": 0, "cohesive_energy_eV_per_atom": 5.16, "band_gap_eV": 0.0, "states_at_fermi_level_per_eV_per_atom": 0.36, "unenhanced_sommerfeld_coefficient_mJ_per_K2_per_mol_of_atoms": 0.86, "density_g_per_cm3": 6.25, "volume_Å3_per_atom": 12.9, "magnetic_order": "ferrimagnetic", "kind_of_order_is_decided_in_this_method": true, "net_moment_μB_per_formula_unit": 4.04, "dimensions_of_bonding": 3, "is_polar": false, "nearest_neighbours_Å": {"Fe–Fe": 2.34, "Fe–Si": 2.41, "Ti–Fe": 2.79}, "neighbours": {"Ti": "9 Fe (3 at 2.79 and 6 at 2.80 Å), 3 Si at 2.81 Å and 4 Ti at 2.93 Å", "Fe": "4 Fe (2 at 2.34 and 2 at 2.44 Å), 2 Si at 2.41 Å and 6 Ti (2 at 2.79 and 4 at 2.80 Å) [icosahedron]", "Si": "6 Fe at 2.41 Å and 6 Ti at 2.81 Å [icosahedron]"}, "shortest_distances_of_other_pairs_Å": {"Si–Si": 3.9}, "lowest_mixture_of_other_formulas": [{"formula": "Fe2TiSi", "space_group": "Fm-3m", "share_of_atoms": 0.467, "formation_energy_eV_per_atom": -0.525, "structure_is_from": "the Materials Project"}, {"formula": "TiFe2", "space_group": "Fd-3m", "share_of_atoms": 0.4, "formation_energy_eV_per_atom": -0.218, "structure_is_by_analogy": true}, {"formula": "Ti5Si3", "space_group": "P6_3/mcm", "share_of_atoms": 0.133, "formation_energy_eV_per_atom": -0.802, "structure_is_from": "the Materials Project"}], "energy_above_that_mixture_meV_per_atom": -46}, "measured": ["Measured on Ti2Fe3Si (alloy, P63/mmc): formation enthalpy -335.4 kJ/mol (isoperibolic calorimetry).", "Measured on Ti2Fe3Si (alloy, P63/mmc): formation enthalpy -0.5794 eV/atom (isoperibolic calorimetry)."], "notes_on_the_results": {"notes": ["The TiFe₂ in the mixture lies 7 meV per atom below a measured form, which is in space group P6_3/mmc (COD 1539904).", "The relaxed crystal is itself among the listed phases, one built by analogy with a form of Hf₂Fe₃Si."]}, "run_times": {"relaxation_and_ground_state": ["The learned potential PET-OMat, first guess at the structure, which DFT may not use (12 atoms): 8 s on 4 vCPUs (Intel Xeon).", "r²SCAN single point, 3 runs (12 atoms, spin-polarised): from 20 s (75 k-points) to 49 s (320 k-points, light settings) on 4 vCPUs (AMD EPYC), summing to 1.8 min.", "r²SCAN relaxation, 3 runs (12 atoms, spin-polarised): from 18 s (847 k-points, 4 steps) to 27 s (320 k-points, 7 steps) on 16 vCPUs (AMD EPYC), summing to 64 s.", "r²SCAN single point, 18 runs (12 atoms, 320 k-points, light settings): from 9 s to 31 s (spin-polarised) on 4 vCPUs (AMD EPYC), summing to 6.9 min.", "r²SCAN single point, 54 runs (spin-polarised): from 11 s to 71 s (both of those: 12 atoms, 320 k-points, light settings) on 16 vCPUs (AMD EPYC), summing to 23 min.", "r²SCAN single point with band energies (12 atoms, 847 k-points, bands at 138 k-points, spin-polarised): 21 s on 16 vCPUs (AMD EPYC).", "Together these used 7.1 vCPU-hours."]}}